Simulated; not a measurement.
{"formula": "TaZn2Ga", "space_group": "P4/mmm", "property": "Bader charges", "method": {"name": "r²SCAN, with Bader's analysis of the density", "program": "our DFT code", "known_error": "In our tests on over 100 crystals, our DFT code's and VASP's mean charges of an element differed by 0.01 e in the median, and by about 0.3 e at most, in perchlorates, where our DFT code's match a calculation with all the electrons."}, "notes": ["A Bader charge is not an oxidation state: in a salt it's usually smaller, and in an alloy it also counts how the atoms share the space.", "Our own script averages the atoms' charges, and gives any maximum of the density on a bond between two like atoms of a non-metal or metalloid to those atoms.", "Electrons between the atoms, as in an electride, count as an atom's unless the density has a maximum there.", "The values leave out spin–orbit coupling."], "structure": {"cell": {"a": 3.868, "c": 3.969}, "sites": [["Ta", "1a", 0, 0, 0], ["Zn", "2e", 0, 0.5, 0.5], ["Ga", "1c", 0.5, 0.5, 0]], "relaxed_in": "r²SCAN", "starting_structure": "a calculated one from the Open Quantum Materials Database"}, "values": {"mean_charges_e": {"Ta": 0.8, "Zn": -0.21, "Ga": -0.37}, "mean_basin_volumes_Å3": {"Ta": 15.8, "Zn": 13.9, "Ga": 15.7}}, "ground_state": {"method": "r²SCAN", "program": "our DFT code", "energy_above_hull_meV_per_atom": 0, "magnetic_order": "none"}, "run_times": {"this_property": ["Our DFT code, r²SCAN single point with Bader charges (4 atoms, 3,528 k-points): 21 s on 4 vCPUs (AMD EPYC)."]}}